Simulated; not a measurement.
{"formula": "DyAl3(BO3)4", "space_group": "R32", "property": "Raman spectrum", "method": {"name": "harmonic modes at Γ, from force constants, Born charges and Raman tensors by perturbation theory in r²SCAN, with Placzek's formula for a powder's areas at 532 nm and 300 K, off resonance", "program": "Our DFT code, with our own scripts for the modes, their symmetries and their areas", "known_error": "In our tests on 40 insulators, half of 110 measured Raman lines were met within 1.4%, and nine in ten within 7%; the line of largest area was the one that is measured strongest in 8 of 10 crystals (whose spectra we took from memory), and no efficiency was set against a measured one."}, "notes": ["Strongest means of largest area. Widths aren't calculated, and a narrow line may stand taller.", "Only a few kinds of bond are examined in naming a mode's motion, so it may also stretch others.", "Our tests of these vibrations against measurement had no crystal with a partly filled 4f shell in the core.", "Stability away from Γ wasn't calculated.", "The remaining notes are on the crystal's structure and ground state.", "Dy is calculated as trivalent, with its 4f electrons held in the core, so their moment and levels are left out. Its PAW file is pslibrary's, regenerated with an added f projector that was set by agreement with VASP.", "The gap in r²SCAN is usually too narrow, but the 4f levels that are left out, above all Pr's and Tb's, can really lie inside a wide gap, and make the real one narrower still."], "values": {"lines_allowed_by_symmetry": 26, "strongest_line_cm-1": 1023, "strongest_line_percent_of_area": 28, "strongest_line_efficiency_1e-9_per_cm_per_sr": 11, "total_efficiency_1e-9_per_cm_per_sr": 40, "lines": [{"frequency_cm-1": 104, "symmetry": "E", "area_percent_of_strongest": 6, "kinetic_energy_and_motion": "Dy 56%, O 29%"}, {"frequency_cm-1": 229, "symmetry": "E", "area_percent_of_strongest": 6, "kinetic_energy_and_motion": "O 75%; shifts BO₃ groups"}, {"frequency_cm-1": 260, "symmetry": "E", "area_percent_of_strongest": 7, "kinetic_energy_and_motion": "O 73%, Al 17%"}, {"frequency_cm-1": 263, "symmetry": "A1", "area_percent_of_strongest": 3, "kinetic_energy_and_motion": "O 60%, Al 26%; shifts BO₃ groups"}, {"frequency_cm-1": 304, "symmetry": "E", "area_percent_of_strongest": 28, "kinetic_energy_and_motion": "O 66%, Al 23%"}, {"frequency_cm-1": 339, "symmetry": "E", "area_percent_of_strongest": 22, "kinetic_energy_and_motion": "O 86%; turns BO₃ groups"}, {"frequency_cm-1": 376, "symmetry": "E", "area_percent_of_strongest": 3, "kinetic_energy_and_motion": "O 69%, Al 27%; turns BO₃ groups"}, {"frequency_cm-1": 392, "symmetry": "A1", "area_percent_of_strongest": 4, "kinetic_energy_and_motion": "O 64%, Al 35%"}, {"frequency_cm-1": 400, "symmetry": "E", "area_percent_of_strongest": 45, "kinetic_energy_and_motion": "O 61%, Al 25%"}, {"frequency_cm-1": 422, "symmetry": "E", "area_percent_of_strongest": 4, "kinetic_energy_and_motion": "O 79%"}, {"frequency_cm-1": 483, "symmetry": "E", "area_percent_of_strongest": "<1", "kinetic_energy_and_motion": "O 50%, Al 37%; stretches Al–O"}, {"frequency_cm-1": 494, "symmetry": "E", "area_percent_of_strongest": 3, "kinetic_energy_and_motion": "Al 51%, O 45%; stretches Al–O"}, {"frequency_cm-1": 532, "symmetry": "E", "area_percent_of_strongest": 10, "kinetic_energy_and_motion": "O 58%, Al 39%; stretches Al–O"}, {"frequency_cm-1": 559, "symmetry": "A1", "area_percent_of_strongest": 7, "kinetic_energy_and_motion": "O 62%, Al 33%; stretches Al–O"}, {"frequency_cm-1": 613, "symmetry": "E", "area_percent_of_strongest": 13, "kinetic_energy_and_motion": "O 80%; bends BO₃ groups"}, {"frequency_cm-1": 674, "symmetry": "A1", "area_percent_of_strongest": 3, "kinetic_energy_and_motion": "O 89%; bends BO₃ groups"}, {"frequency_cm-1": 676, "symmetry": "E", "area_percent_of_strongest": 10, "kinetic_energy_and_motion": "O 79%, B 18%; bends BO₃ groups"}, {"frequency_cm-1": 707, "symmetry": "E", "area_percent_of_strongest": 5, "kinetic_energy_and_motion": "O 77%, B 20%; bends BO₃ groups"}, {"frequency_cm-1": 758, "symmetry": "E", "area_percent_of_strongest": 42, "kinetic_energy_and_motion": "O 50%, B 48%; bends BO₃ groups"}, {"frequency_cm-1": 971, "symmetry": "A1", "area_percent_of_strongest": 1, "kinetic_energy_and_motion": "O 99%; stretches B–O symmetrically"}, {"frequency_cm-1": 996, "symmetry": "E", "area_percent_of_strongest": "<1", "kinetic_energy_and_motion": "O 98%; stretches B–O symmetrically"}, {"frequency_cm-1": 1023, "symmetry": "A1", "area_percent_of_strongest": 100, "kinetic_energy_and_motion": "O 98%; stretches B–O symmetrically"}, {"frequency_cm-1": 1261, "symmetry": "E", "area_percent_of_strongest": "<1", "kinetic_energy_and_motion": "B 74%, O 25%; stretches B–O antisymmetrically"}, {"frequency_cm-1": 1296, "symmetry": "E", "area_percent_of_strongest": 1, "kinetic_energy_and_motion": "B 68%, O 31%; stretches B–O antisymmetrically"}, {"frequency_cm-1": 1307, "symmetry": "A1", "area_percent_of_strongest": 7, "kinetic_energy_and_motion": "B 71%, O 28%; stretches B–O antisymmetrically"}, {"frequency_cm-1": 1351, "symmetry": "E", "area_percent_of_strongest": 22, "kinetic_energy_and_motion": "B 72%, O 28%; stretches B–O antisymmetrically"}], "optical_modes_by_where_symmetry_allows_them": {"Raman": "7A1", "infrared": "12A2", "Raman and infrared": "19E"}, "mean_electronic_permittivity": 3.08}, "structure": {"cell": {"a": 9.283, "c": 7.219}, "sites": [["Dy", "3a", 0, 0, 0], ["Al", "9d", 0.5557, 0, 0], ["B", "3b", 0, 0, 0.5], ["B", "9e", 0.4431, 0, 0.5], ["O", "9e", 0.5914, 0, 0.5], ["O", "9e", 0.8512, 0, 0.5], ["O", "18f", 0.0331, 0.2169, 0.1879]], "relaxed_in": "r²SCAN", "starting_structure": "a measured one from the Crystallography Open Database"}, "ground_state": {"method": "r²SCAN", "program": "our DFT code", "energy_above_hull_meV_per_atom": 0, "magnetic_order_without_4f_moments": "none"}, "notes_on_the_results": {"notes": ["In the vibration at 1023 cm⁻¹, with the largest move of an atom taken as 0.1 Å, the first-order changes of length include +0.06 to +0.11 Å for B–O (1.37 to 1.38 Å long) and −0.08 to −0.05 Å for Al–O (1.86 to 1.93 Å long, and changing most at 1.86).", "For the three strongest lines, the sites with at least 15% of the kinetic energy are: O3 (55%), O1 (24%) and O2 (19%) in the A1 line at 1023 cm⁻¹; O3 (53%) and Al (25%) in the E line at 400 cm⁻¹; B2 (48%) and O3 (39%) in the E line at 758 cm⁻¹. An element's sites are numbered in the structure's order.", "Polar modes are given at their transverse frequencies, with only the Raman area that is scattered within about 15 cm⁻¹ of those. Their longitudinal and oblique waves scatter at other frequencies, up to 1468 cm⁻¹, and are left out of the lines, the total and the shares."]}, "run_times": {"this_property": ["Our DFT code, r²SCAN DFPT Γ-point phonons, permittivity and Born charges with their ground state (20 atoms, 4×4×4 k-mesh): 4.3 min on 16 vCPUs (AMD EPYC).", "Our DFT code, r²SCAN DFPT Raman tensors and χ⁽²⁾ with their ground state (20 atoms, 3×3×3 k-mesh, 4×4×4 k-mesh for the field's response in a reduced basis): 5.2 min on 16 vCPUs (AMD EPYC).", "Together these used 2.5 vCPU-hours."]}}